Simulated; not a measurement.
{"formula": "LaGaAl2", "space_group": "Amm2", "property": "plasma frequency and Fermi velocity", "method": {"name": "r²SCAN", "program": "The DFT code and BoltzTraP2 26.3.1", "known_error": "In our tests on 28 metals, its plasma frequencies missed the measured ones by 13% in the median and were mostly too high, most of all in the magnets Fe and FeSn, at 1.7 and 2.6 times the measured."}, "notes": ["BoltzTraP2 interpolated the bands from 1370 irreducible k-points. The sums over the Fermi surface are at 300 K, without spin–orbit coupling. The plasma frequency is Drude's, unscreened. All electrons are taken to have one mean free path λ, which isn't calculated. Correlations that make electrons heavier are left out."], "values": {"plasma_frequency_eV": 3.39, "rms_fermi_velocity_1e5_m_per_s": 5.45, "resistivity_times_mean_free_path_1e-16_ohm_m2": 25.1, "lowest_plasma_frequency_eV": 2.58, "highest_plasma_frequency_eV": 4.58, "resistivity_times_mean_free_path_along_best_axis_1e-16_ohm_m2": 14.1, "resistivity_times_mean_free_path_along_worst_axis_1e-16_ohm_m2": 40.9}, "structure": {"cell": {"a": 4.53, "b": 6.713, "c": 11.63}, "sites": [["La", "2a", 0, 0, 0], ["La", "2b", 0.5, 0, 0.3338], ["Ga", "4d", 0, 0.2064, 0.737], ["Al", "2a", 0, 0, 0.5353], ["Al", "2b", 0.5, 0, 0.801], ["Al", "4e", 0.5, 0.2053, 0.5981]], "relaxed_in": "r²SCAN", "starting_structure": "a calculated one from the Open Quantum Materials Database"}, "ground_state": {"method": "r²SCAN", "program": "dft", "energy_above_hull_meV_per_atom": 29, "magnetic_order": "none"}, "notes_on_the_results": {"notes": ["The plasma frequency is 4.58 eV along a, 2.64 along c and 2.58 along b, with a root mean square of 3.39. On their own k-mesh, these sums have 0.33 states per eV and atom at the Fermi level.", "The resistivity times λ is 14.1 × 10⁻¹⁶ Ω m² along a, 40.8 along c and 40.9 along b, with a harmonic mean of 25.1."]}, "run_times": {"this_property": ["r²SCAN single point with band energies (8 atoms, 240 k-points, bands at 80 k-points): 18 s on 4 vCPUs (AMD EPYC).", "r²SCAN single point with band energies, 6 runs (8 atoms, 240 k-points): from 8 s (bands at 207 k-points) to 39 s (bands at 1,370 k-points) on 16 vCPUs (AMD EPYC), summing to 1.9 min.", "BoltzTraP2, band interpolation and Boltzmann transport, 4 runs (8 atoms): from 4 s (3 bands, 80 irreducible k-points) to 12 s (4 bands, 1,370 irreducible k-points) on 4 vCPUs (AMD EPYC), summing to 26 s.", "Together these used 33 vCPU-minutes."]}}